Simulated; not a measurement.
{"series": "TiF4* + Si* → TiF3* + SiF*, on the clean faces of conductors", "what_changes": "the face", "about": "These values are gathered from the members' own records, and the series may have further members that aren't given here. A pair of members is compared in the methods that have both. The methods disagree on it if two put it in opposite orders, each by more than any stated margin, and it's otherwise too close to tell if one is within that margin. Signs are counted likewise. A percentage is null where the mean size is within the margin. Agreement between methods doesn't show that they're right.", "quantities": [{"quantity": "the reaction's energy, in eV", "methods_and_checks": ["Plane-wave PAW DFT. rev-vdW-DF2 made the structures and vibrations, from starts that learned potentials proposed, and r²SCAN+rVV10, optB88-vdW and RPBE are single points on those structures. optB88-vdW is close kin to rev-vdW-DF2, so their agreement shows little, and RPBE has no dispersion, so it binds large fragments too weakly. A star marks what is adsorbed. Each fragment is alone in its cell on a clean face, where a film that grows is crowded and rough. Energies are electronic, with no zero-point energy unless they say so. Against 9 binding energies of H, O and small molecules on Ru, Rh and Ir, derived from measurements, the mean absolute error was 0.33 eV (29% of the mean size) in rev-vdW-DF2, 0.49 (43%) in r²SCAN+rVV10, 0.33 (29%) in optB88-vdW and 0.29 (25%) in RPBE. In rev-vdW-DF2, all of them were too strong. RPBE's error is mostly that of NH₃ and two alkanes, which it binds too weakly or not at all. In rev-vdW-DF2, 7 differences between them of over 0.2 eV (0.61 on average) were 25% off, and 100% had the right sign. So rev-vdW-DF2 missed our pass mark (0.2 eV and 25%, with differences under 50% off and 85% right in sign). Trends between faces are barely tested. No measured case had a halogen, a precursor or a large ligand, or was on Mo or a compound. In all 26 whole reactions that were checked against tabulated enthalpies (of metal halides, carbonyls and RuO₄), all four methods put the way from the gaseous precursor to the film too far uphill, by a mean 1.6 to 1.9 eV a molecule (47% to 57% of the mean size). Their spread doesn't show this error, and how it's shared among the steps is unknown."], "members": [{"member": "C49-TiSi₂(021)", "note": "TiF4* is taken as it lands from the gas, with no full bond from its Ti to the slab. A form with one may be much lower, and may be the one in which it lands on another face. TiF3* moves an atom of the slab by 1.23 Å, so it doesn't simply lie on the face as that was cut.", "rev-vdW-DF2": -1.16, "r²SCAN+rVV10": -1.41, "optB88-vdW": -1.07, "RPBE": -0.46}, {"member": "C54-TiSi₂(111)", "note": "TiF4* is taken as it lands from the gas, with no full bond from its Ti to the slab. A form with one may be much lower, and may be the one in which it lands on another face. Si* moves an atom of the slab by 0.77 Å, so it doesn't simply lie on the face as that was cut.", "rev-vdW-DF2": -0.29, "r²SCAN+rVV10": -0.29, "optB88-vdW": -0.21, "RPBE": 0.14}, {"member": "C54-TiSi₂(131)", "rev-vdW-DF2": 0.02, "r²SCAN+rVV10": -0.05, "optB88-vdW": 0.04, "RPBE": -0.05}, {"member": "Ti₅Si₃(0001)", "note": "TiF4* has no spin in r²SCAN+rVV10, which would make the slab a stronger magnet. Its energy includes rev-vdW-DF2's change with spin less the clean slab's, of -0.03 eV. TiF4* had the program's warning on its electronic state: unconfirmed state. Si* has no spin in r²SCAN+rVV10, which would make the slab a stronger magnet. Its energy includes rev-vdW-DF2's change with spin less the clean slab's, of -0.01 eV. Si* had the program's warning on its electronic state: unconfirmed state. TiF3* has no spin in r²SCAN+rVV10, which would make the slab a stronger magnet. Its energy includes rev-vdW-DF2's change with spin less the clean slab's, of -0.01 eV. TiF3* had the program's warning on its electronic state: unconfirmed state. SiF* has no spin in r²SCAN+rVV10, which would make the slab a stronger magnet. Its energy includes rev-vdW-DF2's change with spin less the clean slab's, of -0.02 eV. SiF* had the program's warning on its electronic state: unconfirmed state.", "rev-vdW-DF2": 0.0, "r²SCAN+rVV10": 0.0, "optB88-vdW": 0.09, "RPBE": -0.23}]}, {"quantity": "the barrier, as the rise from the reactants to the highest of them, the top and the products, in eV"}]}